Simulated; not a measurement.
{"formula": "Gd3NSe3", "space_group": "Pnma", "property": "magnetic ground state among collinear orders", "method": {"name": "r²SCAN", "program": "dft", "known_error": "On compounds whose moments are Gd's in our tests, it told rightly whether a magnet has a net moment or is an antiferromagnet in 74 of 88, and gave a net moment to 14 of the 68 antiferromagnets. Its competing phases and elements may have used any of our builds. Put on one zero, their energies agreed within 0.13 meV per atom in nine of ten, but about one magnetic run in fifty ended in another state."}, "notes": ["The moments are spins alone, and a site's is that within a sphere whose radius is about 0.4 of its atom's shortest bond.", "A label such as Gd1 counts that element's sites, in the structure's order.", "The gap in r²SCAN is typically 20 to 30% too narrow, by our tests."], "caution": "Some of these results are doubtful; see the notes after them.", "structure": {"cell": {"a": 12.657, "b": 4, "c": 13.221}, "sites": [["Gd", "4c", 0.0433, 0.25, 0.1512], ["Gd", "4c", 0.0642, 0.25, 0.6326], ["Gd", "4c", 0.2041, 0.25, 0.8587], ["N", "4c", 0.0375, 0.25, 0.7963], ["Se", "4c", 0.096, 0.25, 0.3958], ["Se", "4c", 0.2768, 0.25, 0.1878], ["Se", "4c", 0.3708, 0.25, 0.4944]], "relaxed_in": "r²SCAN", "starting_structure": "a calculated one from the Materials Project"}, "values": {"magnetic_order": "ferrimagnetic", "kind_of_order_is_decided_in_this_method": false, "net_moment_μB_per_formula_unit": 7.0, "magnetisation_T": 0.49, "site_moments_μB": {"Gd1": 6.89, "Gd2": 6.81, "Gd3": -6.85, "N": -0.04}, "list_of_orders": [{"order": "the ground state's order (spins opposed in all of the Gd2–Gd3 pairs at 3.48 Å, all of the Gd1–Gd3 pairs at 3.72 Å, all at 5.92 Å, all of the Gd2–Gd3 pairs at 6.07 Å, none of the Gd1–Gd2 pairs at 6.37 Å and none of the Gd2–Gd2 pairs at 7.05 Å)", "energy_meV_per_magnetic_atom": -3.4}, {"order": "spins opposed in all of the Gd2–Gd3 pairs at 3.48 Å, none of the Gd1–Gd3 pairs at 3.72 Å, all at 5.92 Å, all of the Gd2–Gd3 pairs at 6.07 Å, none of the Gd1–Gd2 pairs at 6.37 Å and none of the Gd2–Gd2 pairs at 7.05 Å", "energy_meV_per_magnetic_atom": -3.3}, {"order": "spins opposed in half of the Gd2–Gd3 pairs at 3.48 Å, all of the Gd1–Gd3 pairs at 3.72 Å, all at 5.92 Å, half of the Gd2–Gd3 pairs at 6.07 Å, half of the Gd1–Gd2 pairs at 6.37 Å and all of the Gd2–Gd2 pairs at 7.05 Å", "energy_meV_per_magnetic_atom": -3.2}, {"order": "spins opposed in none of the Gd2–Gd3 pairs at 3.48 Å, all of the Gd1–Gd3 pairs at 3.72 Å, all at 5.92 Å, all of the Gd2–Gd3 pairs at 6.07 Å, all of the Gd1–Gd2 pairs at 6.37 Å and all of the Gd2–Gd2 pairs at 7.05 Å", "energy_meV_per_magnetic_atom": -3.2}, {"order": "parallel spins", "energy_meV_per_magnetic_atom": 0}]}, "ground_state": {"method": "r²SCAN", "program": "dft", "energy_above_hull_meV_per_atom": 0}, "notes_on_the_results": {"notes": ["By their coarse meshes of k-points, the list's energies can be several meV off.", "Learned potentials relaxed some other structures of this formula and put them higher, and DFT didn't calculate them, so one may still be lower.", "The magnetic order is undecided, since the lowest states are too close to rank with confidence. One of them has opposed spins and no net moment, and the values are for another. Spins are opposed in all of the Gd2–Gd3 pairs at 3.48 Å and in all of the Gd1–Gd3 pairs at 3.72 Å. The pairs that Se bridges at over 140° are Gd–Se–Gd at 5.92 Å (176°) and 6.07 Å (163°), all opposed; and Gd–Se–Gd at 6.37 Å (161°), all parallel.", "This is the lowest state found from 68 collinear starts. The list's distances and energies, per Gd, are from rougher runs with fewer k-points, on the structure relaxed from parallel spins. With the full k-points, and relaxed only where that promised a gain, this state lies 3.3 meV per Gd below parallel spins. Relaxing this order promised next to no gain, so its structure is the one to which the parallel start relaxed. The gap depends on the order: in r²SCAN and on the same k-points, another state, with opposed spins and no net moment, has a gap that is 0.07 eV wider. The list leaves out further states, from −3.2 up."]}}